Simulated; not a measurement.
{"formula": "ZrTiO4", "space_group": "P2/c", "property": "point defect", "of": {"defect": "Al on Zr's site"}, "method": {"name": "HSE06 supercell at one k-point, with the atoms held where r²SCAN left them after a search in PBEsol, and corrected for its size", "program": "VASP 6.6.1, with our DFT code for the band gap and the permittivities, and pydefect 0.10.1 for the correction"}, "notes": ["Charges from +1 to −1 were calculated, in a supercell of 96 atoms whose images lie 10.4 Å apart. There, at one mean-value k-point, away from Γ, VASP relaxed twelve defect structures with PBEsol, and then, with r²SCAN, the best at each charge that the defect held. A relaxation stops, often at its first step in the second functional, once it is predicted to gain under 4 meV more in the first or 8 meV in the second, and that gain is counted. One that runs out of steps may have up to 50 meV left. The size correction (after Kumagai and Oba) uses a static permittivity of 20 to 43 by axis.", "Each charge's spin was chosen at a k-point that splits degenerate levels, and in PBEsol unless another came close there, so a higher one may be the true one. Only the nearest neighbours are listed, so longer bonds may be left out.", "The remaining notes are on the crystal's structure and ground state.", "In a wide-gap oxide of Ti, V, Nb, Ta, Mo or W, the gap in r²SCAN is typically 0 to 15% below the measured edge of absorption, by our tests."], "caution": "Some of these results are doubtful; see the notes after them.", "structure": {"cell": {"a": 4.901, "b": 5.186, "c": 5.047, "beta": 97.34}, "sites": [["Zr", "2e", 0, 0.237, 0.25], ["Ti", "2f", 0.5, 0.6948, 0.25], ["O", "4g", 0.239, 0.0776, 0.5915], ["O", "4g", 0.2558, 0.4355, 0.9941]], "relaxed_in": "r²SCAN", "starting_structure": "a calculated one from the Alexandria database"}, "values": {"host_band_gap_eV": 4.74, "stable_charges": [1, 0, -1], "transition_levels": [{"charges": "+1/0", "above_valence_band_eV": 0.65, "below_conduction_band_eV": 4.1}, {"charges": "0/-1", "above_valence_band_eV": 0.82, "below_conduction_band_eV": 3.92}]}, "ground_state": {"method": "r²SCAN", "program": "our DFT code", "energy_above_hull_meV_per_atom": 5, "magnetic_order": "none"}, "notes_on_the_results": {"notes": ["VASP then ran HSE06 on four of the defect's structures and on the perfect cell, with the atoms held. Those are the states that were stable in r²SCAN or might become so, and the hybrid hasn't tested any other charge. The valence-band top is the perfect cell's highest level, moved by r²SCAN's step from its k-point to the true top, and the gap of 4.7 eV is HSE06's by our DFT code.", "As the Fermi level rises through the gap, the defect's charge goes from +1 to 0, then −1. (+1/0) lies 0.65 eV above the valence-band top and 4.10 eV below the conduction-band bottom. (0/−1) lies 0.82 eV above the valence-band top and 3.92 eV below the conduction-band bottom.", "Counting from the valence-band top, the study from r²SCAN's energies, in the same gap, has (+1/−1) at 0.88 eV.", "At a charge of −1, it has 5 O at 1.83 to 1.97 Å, where Zr had 8 O at 2.12 to 2.36 Å (of which 3 O are now 2.58 to 3.17 Å away), and lies 0.5 Å off the site. At a charge of 0, with one unpaired electron and 60% of the atoms' spin on one O, it has 6 O at 1.88 to 2.04 Å, where Zr had 8 O at 2.12 to 2.36 Å (of which 2 O are now 3.05 to 3.11 Å away), and lies 0.4 Å off the site. At a charge of +1, with two unpaired electrons and 77% of the atoms' spin on four O, it has 6 O at 1.89 to 1.97 Å, where Zr had 8 O at 2.12 to 2.36 Å (of which 2 O are now 3.08 Å away), and lies 0.4 Å off the site.", "The charge 0 is stable by only 0.08 eV, which is within this method's error, so it may not be stable at all. In such a compound of Ti, HSE06's gap may be too wide as well as too narrow, and the levels' depths err with it."], "on_the_method": {"known_error": "Only two deep acceptors' levels were checked, which were 0.06 and 0.13 eV deeper than measured."}}, "run_times": {"this_property": ["Our DFT code, r²SCAN single point (12 atoms, 90 k-points): 8 s on 4 vCPUs (AMD EPYC).", "Our DFT code, HSE06 single point with band energies (12 atoms, 40 k-points, bands at 6 k-points): 50 s on 16 vCPUs (AMD EPYC).", "Our DFT code, r²SCAN single point with band energies (12 atoms, 160 k-points, bands at 4 k-points): 12 s on 4 vCPUs (AMD EPYC).", "Our DFT code, r²SCAN DFPT Γ-point phonons, permittivity and Born charges with their ground state (12 atoms, 90 k-points, further k-points of its own for the field's response): 20 s on 16 vCPUs (AMD EPYC).", "pydefect, finite-size charge corrections, 28 runs: 2 to 6 s each on 4 vCPUs, summing to 1.8 min.", "Its runs, timed or not, include those on the perfect crystal, and the semilocal search for the defect's structures."]}}